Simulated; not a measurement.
{"formula": "Au2PdSn", "space_group": "F-43m", "property": "plasma frequency and Fermi velocity", "method": {"name": "r²SCAN", "program": "The DFT code and BoltzTraP2 26.3.1", "known_error": "In our tests on 28 metals, its plasma frequencies missed the measured ones by 13% in the median and were mostly too high, most of all in the magnets Fe and FeSn, at 1.7 and 2.6 times the measured."}, "notes": ["BoltzTraP2 interpolated the bands from 104 irreducible k-points. The sums over the Fermi surface are at 300 K, without spin–orbit coupling. The plasma frequency is Drude's, unscreened. All electrons are taken to have one mean free path λ, which isn't calculated. Correlations that make electrons heavier are left out."], "values": {"plasma_frequency_eV": 7.12, "rms_fermi_velocity_1e5_m_per_s": 9.46, "resistivity_times_mean_free_path_1e-16_ohm_m2": 10.5}, "structure": {"cell": {"a": 6.601}, "sites": [["Au", "4a", 0, 0, 0], ["Au", "4c", 0.25, 0.25, 0.25], ["Pd", "4b", 0.5, 0.5, 0.5], ["Sn", "4d", 0.75, 0.75, 0.75]], "relaxed_in": "r²SCAN", "starting_structure": "a calculated one from the Open Quantum Materials Database"}, "ground_state": {"method": "r²SCAN", "program": "dft", "energy_above_hull_meV_per_atom": 103, "magnetic_order": "none"}, "notes_on_the_results": {"notes": ["On their own k-mesh, these sums have 0.39 states per eV and atom at the Fermi level."]}, "run_times": {"this_property": ["r²SCAN single point with band energies, 3 runs (4 atoms, 9×9×9 k-mesh): from 6 s (bands at 45 k-points) to 38 s (bands at 320 k-points) on 4 vCPUs (Intel Xeon), summing to 51 s.", "BoltzTraP2, band interpolation and Boltzmann transport, 2 runs (4 atoms, 3 bands): 7 s (45 irreducible k-points) and 7 s (104 irreducible k-points) on 4 vCPUs (AMD EPYC).", "Together these used 4.3 vCPU-minutes."]}}